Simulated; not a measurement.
{"formula": "CuAuO2", "space_group": "R-3m", "property": "altermagnetism and spin splitting", "method": {"name": "r²SCAN", "program": "dft", "known_error": "Its classing of a given order agreed with a second analysis for all 137 antiferromagnets in our tests, so it is as sure as the calculated order and structure."}, "notes": ["These values belong to the calculated collinear order, which may well not be the real one, and another order would have others.", "The values leave out spin–orbit coupling.", "The remaining notes are on the crystal's structure and ground state.", "Without a U, r²SCAN can turn an insulating oxide or halide with moments into a metal.", "r²SCAN can give a metal moments that are too large, or that the real one lacks, and can choose the wrong order."], "caution": "The crystal's structure or ground state is in some doubt; see the notes after the results.", "structure": {"cell": {"a": 2.987, "c": 18.194}, "sites": [["Cu", "3a", 0, 0, 0], ["Au", "3b", 0, 0, 0.5], ["O", "6c", 0, 0, 0.3889]], "relaxed_in": "r²SCAN", "starting_structure": "a calculated one from the Alexandria database"}, "values": {"is_altermagnet": false, "largest_spin_moment_within_a_sphere_μB": 0.89}, "ground_state": {"method": "r²SCAN", "program": "dft", "energy_above_hull_meV_per_atom": 0, "magnetic_order": "antiferromagnetic", "kind_of_order_is_decided_in_this_method": false}, "notes_on_the_results": {"notes": ["In the calculated order, spins are opposed in 1/3 of the Cu–Cu pairs at 2.99 Å. The real crystal's pattern can be another.", "It isn't an altermagnet, since a translation takes one spin's atoms to the other's, which makes the two spins' bands the same at every k-point. None of the orders that were searched is one.", "The remaining notes are on the crystal's structure and ground state.", "The magnetic order is undecided, since the lowest states are too close to rank with confidence.", "A non-collinear magnetic order, of which none was calculated, is likely to be lower.", "In its magnetic order, a distortion strains the crystal by up to 0.2%, which is averaged out in the structure that is given."]}}